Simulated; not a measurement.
{"property": "how strain changes a hop's barrier", "host": "3C-SiC", "formula": "SiC", "defect": "an interstitial N", "symbol": "N_i", "method": "Plane-wave PAW DFT, in a supercell of 256 sites with one k-point away from Γ, Gaussian smearing of 0.01 eV and no symmetry, at 0 K and without vibrations, dispersion or spin–orbit coupling. The starts are the lowest form and the highest saddle of the lowest path for long-range travel that a search with elastic bands had found in r²SCAN, without strain and with an older build. r²SCAN relaxed the atoms to 0.005 eV/Å without strain, and to 0.01 at each strain of the series. The saddle, to twice those forces, came from a minimum-mode search that tested its curvature and order once but not its ends, and was mostly followed by relaxations across that mode and our own Newton steps along it. HSE06 and PBEsol each moved the atoms again, without strain. Each method has its own lattice and elastic constants, and its cutoff's middle is 570 eV in r²SCAN, 510 eV in HSE06 and 510 eV in PBEsol. Each relaxed cell was searched for lower electronic states, with an open shell's net spin held. A strained one starts from the unstrained structure and magnetic order, so another form may come lower under strain. Dipoles come from the stress less the perfect supercell's, averaged over the defect's own symmetry.", "known_error": "This kind missed its check against measurements. The main methods missed five measured migration volumes, all small, by 93% of their mean size on average. Only one was in a host with a gap, germanium, where r²SCAN has the right sign but over twice the size. No saddle's anisotropy was checked. A migration volume can depend on the supercell's size, mostly in oxides and Ge. In r²SCAN a larger supercell changed 13 of 77 migration volumes by over 10% and 0.5 Å³, with a median of 19% among those. Ten of them were among the 32 in oxides, and two among the five in Ge.", "definitions": "Strain and stress are positive in tension. The conventional cell's a lies along x and its b in the plane of x and y, and tensors are listed as xx, yy, zz, yz, xz and xy. The elastic dipole is minus the formation energy's slope in the strain, with the atoms' chemical potentials fixed. The relaxation volume is that energy's slope in the pressure, where 1 Å³ is 6.24 meV/GPa. It's the crystal's change of volume at a fixed number of sites. An atom's listed neighbours are only its nearest, and may leave out bonds that are over about a tenth longer. The barrier is the saddle's energy over the lowest form's, which needn't lie beside it, and leaves out the defect's formation. The migration dipole is the saddle's less the mean over the lowest form's orientations, and a positive migration volume means that pressure raises the barrier. Under biaxial strain the crystal is a film on the named plane with a free face, and under uniaxial stress a bar along the named direction with free sides, both by linear elasticity. Slopes are for the printed orientation under each equivalent plane or direction. The series takes at each sign the one that lowers the energy most, as if the defect could turn, and does so for the form and the saddle separately, so it gives the easiest copy of this hop, which needn't be enough for long-range travel. The barrier's slopes hold only while a strain splits the lowest form's orientations by less than kT.", "notes": ["Another saddle on the path lay within 0.15 eV of this one, and could become the highest under strain.", "This charge needn't be the stable one at a given Fermi level."], "host_crystal": {"space_group": "F-43m", "a_b_c_Å": {"r²SCAN": [4.357, 4.357, 4.357], "HSE06": [4.349, 4.349, 4.349], "PBEsol": [4.356, 4.356, 4.356]}, "volume_per_atom_Å3": {"r²SCAN": 10.34, "HSE06": 10.28, "PBEsol": 10.34}, "bulk_modulus_GPa": {"r²SCAN": 226, "HSE06": 232, "PBEsol": 221}, "elastic_constants_in_r²SCAN_GPa": {"C11": 413, "C12": 133, "C44": 260}, "band_gap_eV": {"r²SCAN": 1.72, "HSE06": 2.22, "PBEsol": 1.24}, "gap_under_pressure_meV_per_GPa": {"r²SCAN": -2.8, "HSE06": -2.6, "PBEsol": -4.0}}, "lowest_form": {"charge": 0, "net_spin_μB": 1, "structure_in_r²SCAN": {"point_group_within_0.04_Å": "mm2", "in_words": "One N has 1 C at 1.39 Å and 2 Si at 1.70 Å, and lies 0.76 Å from a site of C, which in the perfect crystal has 4 neighbours at a mean 1.89 Å. One C has 1 N at 1.39 Å and 2 Si at 1.79 Å, and lies 0.62 Å from a site of C, which in the perfect crystal has 4 neighbours at a mean 1.89 Å. The largest moments, in μB, are 0.51 on C and 0.10 on N.", "nearest_atoms_Å": ["C 0.00 -0.69 0.00", "N 0.00 0.69 0.00", "Si 1.13 1.25 -1.13", "Si -1.13 1.25 1.13", "Si -1.17 -1.38 -1.17", "Si 1.17 -1.38 1.17"]}, "Bader_charges_and_volumes_in_r²SCAN": "N -2.04 e and 11.5 Å³; C -1.13 e and 11.3 Å³; the perfect host's C -2.89 e and 16.5 Å³; the perfect host's Si +2.89 e and 4.2 Å³", "elastic_dipole_eV": {"r²SCAN": [10.4, 28.2, 10.4, 0.0, 1.7, 0.0], "HSE06": [10.6, 28.1, 10.6, 0.0, 1.7, 0.0], "PBEsol": [9.9, 26.5, 9.9, 0.0, 1.4, 0.0]}, "relaxation_volume_Å3": {"r²SCAN": 11.6, "HSE06": 11.4, "PBEsol": 11.2}}, "saddle": {"charge": 0, "net_spin_μB": 1, "structure_in_r²SCAN": {"point_group_within_0.04_Å": "m", "in_words": "One N lies between the sites, with 2 C at 1.55 Å and 1 Si at 1.64 Å. One Si has 1 N at 1.64 Å and 2 C at 1.79 Å, and lies 0.69 Å from a site of Si, which in the perfect crystal has 4 neighbours at a mean 1.89 Å. The host's other largest moves are C by 0.31 Å. The largest moments, in μB, are 0.26 on Si.", "nearest_atoms_Å": ["Si -0.09 0.09 -0.81", "N 0.09 -0.09 0.81", "C -1.17 -0.90 1.22", "C 0.90 1.17 1.22", "C -1.29 1.29 -1.37", "C 1.08 -1.08 -1.47"]}, "Bader_charges_and_volumes_in_r²SCAN": "N -1.51 e and 10.0 Å³; Si +2.57 e and 5.7 Å³", "elastic_dipole_eV": {"r²SCAN": [4.3, 4.3, 27.6, 1.0, -1.0, -8.1], "HSE06": [4.0, 4.0, 27.2, 1.0, -1.0, -8.3], "PBEsol": [3.6, 3.6, 25.5, 0.8, -0.8, -7.9]}, "relaxation_volume_Å3": {"r²SCAN": 8.5, "HSE06": 8.1, "PBEsol": 7.9}}, "hop": {"largest_moves_between_its_ends": "N by (0.6, 0.9, -0.2) Å and Si by (-0.4, -0.3, -0.6) Å", "barrier_eV": {"r²SCAN": 2.25, "HSE06": 2.12, "PBEsol": 1.6}, "migration_dipole_eV": {"r²SCAN": [-12.0, -12.0, 11.3, 1.0, -1.0, -8.1], "HSE06": [-12.4, -12.4, 10.8, 1.0, -1.0, -8.3], "PBEsol": [-11.8, -11.8, 10.1, 0.8, -0.8, -7.9]}, "migration_volume_Å3": {"r²SCAN": -3.0, "HSE06": -3.2, "PBEsol": -3.3}, "slopes_of_the_barrier": {"meV_per_%_of_biaxial_strain": {"(0 0 1)": {"r²SCAN": 313, "HSE06": 321, "PBEsol": 307}, "(0 1 0), (1 0 0)": {"r²SCAN": -70, "HSE06": -67, "PBEsol": -66}}, "meV_per_%_of_strain_under_uniaxial_stress": {"[1 1 0]": {"r²SCAN": 242, "HSE06": 248, "PBEsol": 237}, "[1 -1 0]": {"r²SCAN": 91, "HSE06": 92, "PBEsol": 88}, "[1 0 -1], [0 1 1]": {"r²SCAN": -46, "HSE06": -45, "PBEsol": -43}, "[0 1 -1], [1 0 1]": {"r²SCAN": -28, "HSE06": -26, "PBEsol": -27}}}, "classical_rates_with_an_assumed_prefactor_of_1e13_per_s": {"at_400_°C": {"log10_of_hops_per_s": {"r²SCAN": -3.9, "HSE06": -2.9, "PBEsol": 1.0}, "factor_at_1_GPa_of_pressure": {"r²SCAN": 1.4, "HSE06": 1.4, "PBEsol": 1.4}, "range_of_the_methods_in_decades": 4.9}, "at_1000_°C": {"log10_of_hops_per_s": {"r²SCAN": 4.1, "HSE06": 4.6, "PBEsol": 6.7}, "factor_at_1_GPa_of_pressure": {"r²SCAN": 1.2, "HSE06": 1.2, "PBEsol": 1.2}, "range_of_the_methods_in_decades": 2.6}}}, "agreement_of_the_methods": "Each of the defect's volumes and slopes has 3 methods. Of the 9 that aren't close to zero, they agree on every sign, and their range is a median 6% of the largest size.", "series_in_r²SCAN": {"hydrostatic_pressure": {"volume_change_%": [-1.5, 0.0, 1.5], "pressure_GPa": [3.51, 0.0, -3.29], "lowest_form": {"change_in_formation_energy_meV": [249, 0, -241], "mean_distance_from_N_to_its_1_nearest_C_Å": [1.383, 1.386, 1.389]}, "saddle": {"change_in_formation_energy_meV": [183, 0, -180], "mean_distance_from_N_to_its_2_nearest_C_Å": [1.542, 1.547, 1.551]}, "barrier_eV": [2.187, 2.254, 2.316]}, "biaxial_strain_on_(0 0 1)_unless_another_is_named": {"strain_%": [-2.0, -1.0, 0.0, 1.0, 2.0], "stress_GPa": [-9.86, -4.76, 0.0, 4.44, 8.6], "volume_change_per_unit_strain": 1.35, "lowest_form": {"plane": ["(0 1 0)", "(0 1 0)", null, "(0 0 1)", "(0 0 1)"], "change_in_formation_energy_meV": [42, 23, 0, -320, -642], "mean_distance_from_N_to_its_1_nearest_C_Å": [1.376, 1.381, 1.386, 1.387, 1.388]}, "saddle": {"plane": ["(0 0 1)", "(0 0 1)", null, "(0 1 0)", "(0 1 0)"], "change_in_formation_energy_meV": [-190, -94, 0, -291, -582], "mean_distance_from_N_to_its_2_nearest_C_Å": [1.528, 1.537, 1.547, 1.548, 1.549]}, "barrier_eV": [2.022, 2.137, 2.254, 2.283, 2.314]}, "uniaxial_stress_along_[1 1 0]_unless_another_is_named": {"strain_%": [-1.0, 0.0, 1.0], "stress_GPa": [-5.02, 0.0, 4.75], "volume_change_per_unit_strain": 0.72, "lowest_form": {"direction": ["[1 0 -1]", null, "[1 1 0]"], "change_in_formation_energy_meV": [-4, 0, -173], "mean_distance_from_N_to_its_1_nearest_C_Å": [1.383, 1.386, 1.387]}, "saddle": {"direction": ["[1 1 0]", null, "[1 0 -1]"], "change_in_formation_energy_meV": [-127, 0, -167], "mean_distance_from_N_to_its_2_nearest_C_Å": [1.537, 1.547, 1.548]}, "barrier_eV": [2.13, 2.254, 2.26]}}, "run_times": ["r²SCAN relaxation and search for lower states of the perfect supercell, in the DFT code (256 atoms): 160 s on 8 vCPUs (AMD EPYC).", "r²SCAN relaxation and search for lower states, in the DFT code (257 atoms): 848 s on 8 vCPUs (Intel Xeon).", "r²SCAN relaxations and searches for lower states under strain of the perfect supercell, in the DFT code, 5 runs (256 atoms): 246 to 801 s each on 8 vCPUs (AMD EPYC).", "r²SCAN relaxations and searches for lower states under strain, in the DFT code (257 atoms): 3,012 s on 8 vCPUs (Intel Xeon).", "r²SCAN saddle search and search for lower states, in the DFT code (257 atoms): 2,535 s on 8 vCPUs (AMD EPYC).", "r²SCAN saddle searches and searches for lower states under strain, in the DFT code (257 atoms): 8,736 s on 8 vCPUs (Intel Xeon).", "HSE06 relaxation and search for lower states of the perfect supercell, in the DFT code (256 atoms): 37 s on one H200.", "HSE06 relaxation and search for lower states, in the DFT code (257 atoms): 2,342 s on 16 vCPUs (Intel Xeon).", "HSE06 saddle search and search for lower states, in the DFT code (257 atoms): 1,202 s on 16 vCPUs (Intel Xeon).", "PBEsol relaxation and search for lower states of the perfect supercell, in the DFT code (256 atoms): 87 s on 8 vCPUs (AMD EPYC).", "PBEsol relaxation and search for lower states, in the DFT code (257 atoms): 262 s on 8 vCPUs (Intel Xeon).", "PBEsol saddle search and search for lower states, in the DFT code (257 atoms): 647 s on 8 vCPUs (Intel Xeon)."]}